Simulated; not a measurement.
{"formula": "Na2Pr4O2Cl9", "space_group": "P2_1/m", "property": "lattice thermal conductivity", "of": {"temperature_K": 600}, "method": {"name": "the phonons' Boltzmann equation with three-phonon, four-phonon and isotope scattering but none by spins, and wave-like tunnelling between branches, on forces from r²SCAN", "program": "Our DFT code, phono3py 4.13 and FourPhonon 1.3, with our own scripts for the force constants", "known_error": "In our tests near 300 K, some in PBEsol, crystals that were too anharmonic for this method or had imaginary modes came out at 0.3 to 4 times the measured value."}, "notes": ["The forces are those of the ferromagnetic state that was calculated, at 0 K. Heat that the spins carry is left out, and so is their scattering of phonons. That scattering would lower the lattice's part, above all where the spins are disordered. In our test at 300 K, MnF₂, MnO and MnTe, and NiO and Fe₂O₃ with a U, came out at 0.7 to 1.4 times their measured conductivities, but Cr₂O₃ at 3.4 times.", "An element's sites are numbered in the order in which the structure lists them.", "Wavevectors q are in the reciprocal axes of the conventional cell.", "Our tests of these vibrations against measurement had no crystal with a partly filled 4f shell in the core.", "The remaining notes are on the crystal's structure and ground state.", "Pr is calculated as trivalent, with its 4f electrons held in the core, so their moment and levels are left out. Its PAW file is pslibrary's, regenerated with an added f projector that was set by agreement with VASP.", "Pr's filled 4f level can really lie above the anions' bands, and narrow the gap greatly.", "r²SCAN can choose the wrong magnetic order, or give one to a crystal that really has none."], "caution": "Some of these results are doubtful; see the notes after them.", "values": {"conductivity_W_per_m_K": null}, "structure": {"cell": {"a": 8.238, "b": 11.588, "c": 9.291, "beta": 106.98}, "sites": [["Na", "4f", 0.2265, 0.0169, 0.4319], ["Pr", "2e", 0.3668, 0.25, 0.7801], ["Pr", "2e", 0.3883, 0.25, 0.1646], ["Pr", "4f", 0.278, 0.5473, 0.9543], ["O", "4f", 0.4467, 0.1191, 0.9856], ["Cl", "2e", 0.3188, 0.25, 0.4581], ["Cl", "2e", 0.7376, 0.25, 0.8574], ["Cl", "2e", 0.7615, 0.25, 0.2472], ["Cl", "4f", 0.0966, 0.0799, 0.684], ["Cl", "4f", 0.1027, 0.0961, 0.121], ["Cl", "4f", 0.5008, 0.5035, 0.7009]], "relaxed_in": "r²SCAN", "starting_structure": "a measured one from the Crystallography Open Database"}, "ground_state": {"method": "r²SCAN", "program": "our DFT code", "energy_above_hull_meV_per_atom": 34, "magnetic_order_without_4f_moments": "ferromagnetic", "kind_of_order_is_decided_in_this_method": false}, "notes_on_the_results": {"notes": ["The conductivity isn't settled, since at 600 K the calculated widths of its phonons are on average 15.3% of their frequencies, counting none as over 100%, and we trust this perturbation theory only up to 8%. Without four-phonon scattering, whose calculated rates are unsure once they are so high, the mean width would be 9.5%. The fitted force constants give no imaginary phonon.", "The solution itself came to 0.46 W/(m K), as a mean over directions. That and the figures below may be far off, and count as no values. In our tests, crystals that were too anharmonic mostly came out at 0.4 to 0.9 times their measured conductivities, but CuI at 4 times. The force constants were fitted to the forces in 70 randomly displaced supercells, with Born charges found by perturbation theory in our DFT code with PBEsol, on the crystal as relaxed in that.", "By direction, the solution came to 0.39 W/(m K) along a, 0.63 along b and 0.36 along c.", "The heat capacity is 1.63 MJ/(m³ K). In displacements as large as classical thermal motion's, the cubic forces are 28% of the harmonic ones. The strongest bonds set that figure, which says little of a loosely held atom. Over all the modes, most of which carry little heat, the phonons' widths are on average 15.3% of their frequencies, and would be 9.5% without four-phonon scattering. Four-phonon collisions make 24% of the scattering of those that carry the heat.", "Half of the heat is carried by phonons below 36 cm⁻¹, and nine tenths below 418, in a spectrum that reaches 520 and whose widest gap runs from 258 to 345. Half is carried by free paths of over 2.0 nm, in modes that hold 0.96% of the heat capacity. Half is carried by phonons that are faster than 1.9 km/s, and half by those that live longer than 1.0 ps. These medians follow whichever modes still carry the heat, so more scattering can raise them.", "By frequency, in steps of 50 cm⁻¹ from zero, the shares of the heat are 57, 10, 3, 3, 2, 0, 0, 6 and 16%, with 3% above 450. By branch, counted from the lowest at each wavevector, the first 6 carry 15, 21, 14, 3, 1 and 2%, and the other 96 together 43%.", "These are the 8 modes with the largest shares of the heat on this mesh of 175 wavevectors, each with its number of equivalent wavevectors, its frequency, speed and lifetime, and their joint share: branch 3 at q = (0, 1/5, 0), ×2, 23 cm⁻¹, 3.8 km/s, 4.8 ps, 3.6%; branch 2 at q = (1/7, 1/5, 0), ×4, 19 cm⁻¹, 2.2 km/s, 7.3 ps, 3.3%; branch 3 at q = (0, 0, 1/5), ×2, 28 cm⁻¹, 3.4 km/s, 3.6 ps, 2.9%; branch 3 at q = (1/7, 0, 0), ×2, 24 cm⁻¹, 3.7 km/s, 3.6 ps, 2.7%; branch 1 at q = (1/7, 0, 0), ×2, 11 cm⁻¹, 1.9 km/s, 12 ps, 2.4%; branch 2 at q = (0, 1/5, 0), ×2, 13 cm⁻¹, 2.2 km/s, 9.7 ps, 2.4%; branch 1 at q = (0, 1/5, 0), ×2, 11 cm⁻¹, 1.9 km/s, 12 ps, 2.2%; branch 2 at q = (0, 1/5, 1/5), ×4, 20 cm⁻¹, 2.1 km/s, 4.8 ps, 2.2%. The modes nearest Γ also stand for the longer waves that the mesh misses, so their shares, and those of the lowest frequencies, depend on the mesh. The four-phonon rates are sampled at random, so the lifetime and share of a mode that is scattered mostly that way can be far off.", "It would be 15% higher without four-phonon scattering, the same with one isotope of each element, and the same by relaxation times. Tunnelling between modes gives 62% of it, or 0.29 W/(m K), which is left out of the shares of the heat above. Our own correction for the longest sound waves, which phono3py's mesh samples poorly, gives 5% of the conductivity. In grains of 100 nm, whose walls scatter every phonon, it is 0.45 W/(m K), or 98% as much. That includes 0.29 W/(m K) of tunnelling, which was calculated again with the walls' scattering added to the modes' widths. Of the heat in those grains, tunnelling aside, half is carried below 42 cm⁻¹ and nine tenths below 420, and the lowest three branches carry 47%. With tunnelling, the conductivity within such a grain is 0.38 W/(m K) along a, 0.61 along b and 0.35 along c. Tunnelling isn't calculated again for the mean values without four-phonon scattering and with one isotope of each element, but is held at 0.29 W/(m K).", "By the fitted force constants, the lowest optical mode at Γ is 31 cm⁻¹, with 54% of its kinetic energy on Cl (31% on Cl6) and 44% on Pr (44% on Pr3); and the lowest mode of the waves that double the cell, at q = (0, 0, 1/2), is 24 cm⁻¹, with 57% of its kinetic energy on Cl (29% on Cl6 and 12% on Cl4), 32% on Pr (32% on Pr3) and 11% on Na. Under 40 cm⁻¹ the fit can be off by tens of cm⁻¹, and can hide a weak instability. A mode can be low because its atoms are heavy, so these shares needn't show which atom is held most loosely.", "At 600 K its phonons are strongly damped. Heat then also shifts their frequencies, which is left out, and can change the value by a third or more. The 4f levels of Pr, which scatter phonons and hold heat in a real crystal, are left out.", "A separate calculation of its harmonic spectrum, by frozen waves, found no imaginary mode at its own wavevectors.", "The remaining notes are on the crystal's structure and ground state.", "The magnetic order is undecided, since a rougher run with opposed spins, which are slight within the atomic spheres, ended near or below parallel spins and wasn't followed up.", "Where a spin is spread over several atoms, as here, the gap in r²SCAN was typically about half of HSE06's in our tests."]}, "run_times": {"this_property": ["Drawing of randomly displaced supercells: 3 s on 4 vCPUs (AMD EPYC).", "Our DFT code, r²SCAN single point, 74 runs (spin-polarised): from 52 s (170 atoms, 2 k-points) to 11 min (170 atoms, 2×2×2 k-mesh) on 16 vCPUs, summing to 2.9 h.", "Our DFT code, PBEsol single point (34 atoms, 12 k-points, spin-polarised): 97 s on 4 vCPUs (Intel Xeon).", "Our DFT code, PBEsol single point, 2 runs (34 atoms, spin-polarised): 61 s (48 k-points) and 81 s (64 k-points) on 16 vCPUs (Intel Xeon).", "Our DFT code, PBEsol relaxation (34 atoms, 24 k-points, spin-polarised, 7 steps): 3.7 min on 16 vCPUs (Intel Xeon).", "Our DFT code, PBEsol single point with band energies, 3 runs (34 atoms, 48 k-points, spin-polarised): from 96 s (bands at 24 k-points) to 3.2 min (bands at 45 k-points) on 16 vCPUs (Intel Xeon), summing to 7.3 min.", "Our DFT code, PBEsol DFPT permittivity and Born charges with their ground state (34 atoms, 48 k-points, 840-point k-mesh for the field's response in a reduced basis, spin-polarised): 18 min on 32 vCPUs (Intel Xeon).", "phono3py and FourPhonon, phonon Boltzmann transport with three-phonon scattering and randomly sampled four-phonon processes, after a fit of force constants to given forces (34 atoms, 175 three-phonon q-points): 19 min on 16 vCPUs (AMD EPYC).", "Together these used 66 vCPU-hours."]}}